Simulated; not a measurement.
{"material": "amorphous SiO₂/largely crystalline HfO₂ with an oxide layer of Be, at 10.9×10¹⁴ cations/cm²", "family": "thinner and thicker dipole layers between amorphous silica and largely crystalline hafnia", "design": {"dopant": "Be", "codopant": null, "share": 50, "cations": 12}, "added_cations_1e14_per_cm2": {"Be": 10.88}, "method": "Learned potentials made this structure. NEP89 quenched the two films, and PET-MAD relaxed them, and then, with every mass set to 25 u, melted the middle of the stack at 5000 K, held it at 3200 K for 4.5 ps, cooled it to 1400 K in 9 ps and then to 100 K, and relaxed it. r²SCAN at 500 eV (PAW, Γ point, dipole correction) then relaxed it for up to 12 steps, towards 0.12 eV/Å. Atoms tagged 0 stayed where the potentials put them, and those tagged 2 moved as one body. The undoped stacks' and crystalline oxides' values were calculated beforehand in the DFT code, with the same PAW files. A threshold shift is the vacuum step of a blank, which is the same stack with a layer of HfO₂, less this stack's. The blank's layer has as many cations as this one. What HSE06 adds to the blank is taken from a blank with eight. No cell was tested for whether bonds still join the silica to the hafnia.", "check_against_measurements": "At this dose the method failed its check. With La, Al and Y, mean shifts from the blank were 0.37 V off, where predicting no shift gives 0.29, though the three came out in the measured order. From the stack with no layer, which wasn't the check's zero, they were 0.20 V off. The measured values were interpolated or scaled from other doses, and the other elements and quantities are unchecked at this one. No measured shift was compared for Be.", "limits": "There is no silicon channel, gate metal or fixed charge, and the layer was put at the interface by hand. The potentials have no explicit long-range electrostatics. PET-MAD's energies favour large dipoles more than r²SCAN's do, so it probably exaggerates differences between layers. The slab's free faces can set its gap. The melt's height is fixed by an assumed volume for each oxide, which the added thickness mostly repeats.", "note": "This is one small glass. Its step scatters from glass to glass by 0.6 to 1.2 V, depending on the layer, so only the mean of many is a prediction. A state's shares are as the DFT code divides it among the atoms, and another division would give other shares.", "zero_of_the_shifts": "The blank only adds HfO₂ to HfO₂, which should shift nothing, yet its vacuum step lies 0.41 ± 0.05 V from that of the stack with no layer, for an unknown cause. So the zero of these shifts is unsure by about that much, and those from the blank were mostly more negative than the measured ones. This layer's mean shift is negative from the blank and positive from the stack with no layer, so the calculation doesn't show which way it moves a threshold.", "threshold_shift_of_all_cells_V": {"mean": -0.054, "standard_error": 0.084, "cells": 128, "mean_from_the_stack_with_no_layer": 0.356}, "r2SCAN": {"vacuum_step_hafnia_less_silica_eV": -0.122, "slab_gap_eV": 4.033, "highest_filled_state_shares": {"O": 0.89, "Si": 0.0, "Hf": 0.0, "Be": 0.11}, "lowest_empty_state_shares": {"O": 0.61, "Si": 0.38, "Hf": 0.0, "Be": 0.01}, "threshold_shift_V": -1.224, "largest_force_left_eV_per_angstrom": 0.083, "dopants": {"Be": {"effective_coordination_number": 3.02, "oxygen_bond_angstrom": 1.57, "share_of_its_oxygens_on_Si": 0.72, "share_of_its_oxygens_on_Hf": 0.28}}, "Si_O_Si_bridges": 38, "oxygens_on_one_Si": 20, "O_O_bonds": 0}, "HSE06_on_that_structure": {"vacuum_step_hafnia_less_silica_eV": -0.208, "slab_gap_eV": 5.034}, "structure_from_the_learned_potentials": {"cell_angstrom": [10.5, 10.5, 28.0], "elements": "O Si Si Si O O O Si O O O O O O O Si O O Si Si O O Si O O Si O O Si O Si O Si O Si O O O Si O O O O O Si Si O O O Si O O O O Si O O Si O O O O O Si O Si O Si Si Si O O O O Hf O O O Hf Hf O Hf O Hf Hf O O Hf O O O O Hf O O O O Hf Hf O O O Hf O O Hf O O O O Hf O Hf Hf O O Hf Hf Hf O O O O O O O O O Hf O O Hf Hf Hf Hf O O O O Hf O O O O Be O Be Be O O Be Be Be Be Be Be Be O O O O O O Be O O Be O", "tags": "000101011001010100111011011100010111100000010000100101010111101011000101121212111112222212121112122222221121222112121211212212111121221211222111111111111111111111111111", "positions_angstrom": [[7.743, 0.365, 5.517], [9.655, 6.299, 8.136], [7.18, 1.645, 6.392], [8.16, 7.16, 10.748], [1.966, 5.513, 5.72], [2.431, 3.324, 9.625], [10.245, 7.582, 7.351], [2.724, 9.518, 10.225], [2.693, 0.694, 10.624], [6.762, 8.245, 5.323], [7.498, 1.3, 7.97], [0.113, 1.47, 13.482], [8.402, 5.485, 7.486], [6.867, 10.096, 12.675], [0.429, 5.288, 8.058], [1.107, 8.276, 12.514], [3.124, 0.401, 6.744], [3.268, 7.054, 7.482], [3.278, 7.997, 14.504], [2.966, 3.713, 13.728], [8.676, 8.498, 11.531], [9.973, 4.476, 5.766], [5.079, 7.391, 10.817], [2.492, 3.92, 15.253], [5.882, 6.712, 7.31], [7.957, 5.409, 14.913], [6.641, 7.538, 10.327], [7.312, 10.244, 10.066], [1.796, 0.036, 7.614], [5.55, 1.588, 6.193], [4.544, 6.226, 8.068], [1.48, 8.948, 11.106], [3.195, 3.532, 8.16], [9.148, 6.884, 9.52], [9.909, 1.976, 12.078], [0.519, 9.277, 13.599], [8.924, 3.192, 12.052], [1.057, 1.199, 8.508], [6.973, 10.341, 8.519], [4.412, 6.795, 5.184], [4.245, 4.676, 7.686], [9.366, 8.758, 5.332], [4.045, 2.17, 8.269], [4.534, 4.064, 13.39], [7.913, 9.271, 5.912], [8.308, 4.665, 6.088], [7.144, 5.593, 5.285], [2.264, 9.379, 8.659], [2.052, 4.651, 12.788], [2.872, 6.86, 5.904], [5.365, 10.351, 8.161], [4.51, 6.364, 9.68], [7.734, 9.245, 7.561], [4.112, 8.757, 10.638], [6.051, 6.814, 5.699], [0.521, 2.153, 10.925], [7.751, 3.126, 6.062], [7.963, 9.977, 11.508], [2.537, 7.539, 13.04], [2.671, 2.085, 13.318], [4.067, 9.362, 14.559], [1.903, 3.441, 7.148], [9.322, 5.577, 14.112], [0.908, 4.65, 6.625], [3.146, 2.201, 17.168], [7.24, 9.869, 14.268], [0.64, 10.018, 6.643], [0.274, 8.526, 6.152], [4.538, 0.976, 7.311], [1.677, 1.893, 9.873], [1.712, 7.989, 5.514], [0.406, 6.802, 12.339], [8.148, 6.169, 16.368], [2.132, 5.76, 20.995], [9.802, 2.283, 18.638], [10.105, 2.264, 20.788], [0.43, 9.159, 16.975], [2.133, 9.26, 20.998], [4.499, 2.279, 18.708], [4.557, 5.737, 18.756], [5.838, 2.267, 17.219], [9.941, 5.735, 18.703], [4.383, 6.83, 14.814], [3.598, 9.259, 22.395], [6.263, 0.516, 21.293], [7.378, 2.267, 20.996], [4.85, 5.765, 20.811], [6.263, 7.514, 21.294], [9.209, 0.471, 11.838], [4.893, 0.513, 22.768], [5.546, 9.014, 17.046], [7.709, 4.016, 22.812], [9.723, 9.257, 18.609], [5.953, 4.07, 19.131], [6.541, 8.415, 14.65], [7.375, 9.266, 20.998], [3.434, 0.558, 19.025], [3.598, 2.258, 22.395], [8.855, 2.264, 22.376], [10.147, 7.514, 22.743], [7.707, 0.517, 22.811], [10.104, 5.763, 20.788], [3.597, 5.759, 22.393], [4.85, 9.264, 20.812], [0.693, 7.569, 19.136], [1.949, 0.615, 17.426], [2.45, 7.508, 22.812], [0.69, 0.492, 19.058], [2.45, 4.009, 22.811], [4.894, 7.51, 22.769], [1.018, 0.509, 21.276], [5.715, 5.73, 17.012], [1.932, 7.516, 17.499], [1.018, 4.009, 21.274], [3.388, 4.063, 18.792], [2.45, 0.509, 22.816], [7.123, 3.823, 17.26], [8.855, 5.763, 22.376], [1.993, 3.972, 17.221], [0.638, 2.373, 17.167], [10.149, 4.011, 22.744], [8.682, 7.384, 18.725], [10.146, 0.514, 22.744], [4.894, 4.013, 22.77], [5.992, 7.459, 19.121], [4.851, 2.266, 20.812], [5.968, 0.426, 19.077], [6.654, 5.908, 14.03], [4.435, 9.272, 18.749], [3.414, 7.454, 18.988], [2.133, 2.258, 20.998], [7.116, 7.575, 17.394], [1.018, 7.51, 21.274], [8.854, 9.264, 22.376], [7.157, 0.564, 17.408], [7.377, 5.764, 20.997], [1.937, 7.955, 15.413], [0.696, 4.014, 19.159], [7.708, 7.514, 22.81], [6.263, 4.015, 21.294], [10.103, 9.264, 20.788], [7.518, 3.925, 15.335], [2.941, 9.309, 17.373], [8.684, 4.178, 18.547], [1.523, 1.337, 14.192], [4.831, 1.915, 11.73], [9.945, 10.479, 13.582], [1.744, 6.054, 12.776], [8.427, 5.861, 11.694], [8.79, 10.095, 14.452], [7.91, 4.299, 11.847], [9.572, 6.059, 12.76], [5.803, 7.203, 13.937], [5.361, 3.162, 12.279], [5.334, 9.469, 15.498], [1.015, 9.353, 15.419], [5.689, 5.213, 12.91], [6.39, 0.237, 15.363], [3.25, 5.895, 17.007], [1.576, 0.348, 15.37], [8.347, 2.154, 17.162], [8.154, 9.277, 17.175], [8.693, 0.493, 18.912], [3.501, 1.508, 12.059], [0.727, 5.746, 17.191], [5.161, 6.826, 12.332], [4.478, 5.989, 16.088], [6.42, 4.226, 11.928]]}, "structure_after_r2SCAN": {"cell_angstrom": [10.5, 10.5, 28.0], "elements": "O Si Si Si O O O Si O O O O O O O Si O O Si Si O O Si O O Si O O Si O Si O Si O Si O O O Si O O O O O Si Si O O O Si O O O O Si O O Si O O O O O Si O Si O Si Si Si O O O O Hf O O O Hf Hf O Hf O Hf Hf O O Hf O O O O Hf O O O O Hf Hf O O O Hf O O Hf O O O O Hf O Hf Hf O O Hf Hf Hf O O O O O O O O O Hf O O Hf Hf Hf Hf O O O O Hf O O O O Be O Be Be O O Be Be Be Be Be Be Be O O O O O O Be O O Be O", "tags": "000101011001010100111011011100010111100000010000100101010111101011000101121212111112222212121112122222221121222112121211212212111121221211222111111111111111111111111111", "positions_angstrom": [[7.743, 0.365, 5.517], [9.655, 6.299, 8.136], [7.18, 1.645, 6.392], [8.108, 7.178, 10.726], [1.966, 5.513, 5.72], [2.419, 3.315, 9.62], [10.245, 7.582, 7.351], [2.66, 9.522, 10.234], [2.631, 0.689, 10.637], [6.762, 8.245, 5.323], [7.498, 1.3, 7.97], [-0.014, 1.525, 13.447], [8.402, 5.485, 7.486], [6.754, 10.028, 12.622], [0.429, 5.288, 8.058], [0.939, 8.284, 12.431], [3.124, 0.401, 6.744], [3.268, 7.054, 7.482], [3.081, 8.018, 14.425], [2.818, 3.74, 13.67], [8.649, 8.514, 11.495], [9.973, 4.476, 5.766], [5.022, 7.409, 10.81], [2.264, 3.939, 15.162], [5.882, 6.712, 7.31], [7.798, 5.413, 14.894], [6.586, 7.57, 10.322], [7.268, 10.232, 10.058], [1.796, 0.036, 7.614], [5.55, 1.588, 6.193], [4.544, 6.226, 8.068], [1.372, 8.932, 11.026], [3.195, 3.532, 8.16], [9.112, 6.889, 9.506], [9.81, 2.016, 12.033], [0.349, 9.309, 13.482], [8.843, 3.247, 11.984], [1.057, 1.199, 8.508], [6.973, 10.341, 8.519], [4.412, 6.795, 5.184], [4.245, 4.676, 7.686], [9.366, 8.758, 5.332], [4.045, 2.17, 8.269], [4.399, 4.079, 13.374], [7.913, 9.271, 5.912], [8.308, 4.665, 6.088], [7.144, 5.593, 5.285], [2.264, 9.379, 8.659], [1.953, 4.672, 12.674], [2.872, 6.86, 5.904], [5.365, 10.351, 8.161], [4.489, 6.368, 9.67], [7.734, 9.245, 7.561], [4.045, 8.76, 10.64], [6.051, 6.814, 5.699], [0.445, 2.164, 10.889], [7.751, 3.126, 6.062], [7.897, 9.975, 11.504], [2.384, 7.554, 12.947], [2.555, 2.1, 13.277], [3.873, 9.382, 14.434], [1.903, 3.441, 7.148], [9.171, 5.577, 14.101], [0.908, 4.65, 6.625], [2.817, 2.196, 17.061], [7.09, 9.86, 14.232], [0.64, 10.018, 6.643], [0.274, 8.526, 6.152], [4.538, 0.976, 7.311], [1.639, 1.897, 9.883], [1.712, 7.989, 5.514], [0.263, 6.792, 12.287], [7.945, 6.191, 16.34], [1.738, 5.746, 20.884], [9.463, 2.273, 18.533], [9.712, 2.251, 20.677], [0.144, 9.152, 16.852], [1.739, 9.246, 20.887], [4.154, 2.278, 18.6], [4.226, 5.737, 18.643], [5.505, 2.243, 17.112], [9.578, 5.737, 18.576], [4.184, 6.854, 14.743], [3.205, 9.245, 22.284], [5.869, 0.502, 21.182], [6.985, 2.253, 20.885], [4.457, 5.751, 20.7], [5.869, 7.5, 21.183], [9.092, 0.524, 11.804], [4.5, 0.499, 22.657], [5.265, 9.076, 16.945], [7.315, 4.002, 22.701], [9.402, 9.254, 18.497], [5.584, 4.051, 19.017], [6.369, 8.416, 14.626], [6.982, 9.252, 20.887], [3.077, 0.553, 18.922], [3.205, 2.245, 22.284], [8.462, 2.25, 22.265], [9.754, 7.501, 22.632], [7.314, 0.503, 22.7], [9.71, 5.75, 20.677], [3.204, 5.745, 22.282], [4.457, 9.251, 20.701], [0.335, 7.559, 19.012], [1.633, 0.605, 17.353], [2.057, 7.495, 22.701], [0.327, 0.471, 18.947], [2.057, 3.995, 22.7], [4.5, 7.497, 22.658], [0.625, 0.496, 21.165], [5.44, 5.712, 16.899], [1.616, 7.502, 17.402], [0.625, 3.995, 21.162], [3.029, 4.07, 18.676], [2.056, 0.495, 22.705], [6.793, 3.791, 17.174], [8.462, 5.749, 22.265], [1.654, 3.96, 17.122], [0.311, 2.355, 17.058], [9.755, 3.997, 22.633], [8.324, 7.395, 18.657], [9.752, 0.5, 22.633], [4.5, 3.999, 22.658], [5.629, 7.461, 18.994], [4.458, 2.252, 20.701], [5.602, 0.418, 18.987], [6.508, 5.923, 14.003], [4.102, 9.267, 18.64], [3.057, 7.442, 18.892], [1.74, 2.244, 20.886], [6.814, 7.579, 17.3], [0.624, 7.496, 21.162], [8.461, 9.25, 22.265], [6.827, 0.541, 17.349], [6.984, 5.751, 20.886], [1.72, 7.961, 15.299], [0.329, 4.005, 19.033], [7.315, 7.5, 22.699], [5.869, 4.001, 21.183], [9.71, 9.25, 20.677], [7.349, 3.928, 15.284], [2.637, 9.3, 17.267], [8.327, 4.167, 18.462], [1.393, 1.371, 14.148], [4.788, 1.885, 11.767], [9.816, 10.533, 13.572], [1.633, 6.076, 12.682], [8.312, 5.874, 11.669], [8.637, 10.114, 14.401], [7.791, 4.321, 11.824], [9.453, 6.037, 12.745], [5.64, 7.202, 13.912], [5.254, 3.164, 12.292], [5.119, 9.506, 15.396], [0.815, 9.351, 15.354], [5.566, 5.213, 12.889], [6.185, 0.256, 15.248], [2.962, 5.914, 16.889], [1.374, 0.336, 15.279], [8.011, 2.132, 17.081], [7.863, 9.272, 17.066], [8.337, 0.476, 18.826], [3.456, 1.501, 12.102], [0.418, 5.739, 17.089], [5.057, 6.824, 12.306], [4.197, 5.972, 15.991], [6.303, 4.227, 11.915]]}, "run_times": ["melt and quench of 2 cells with the learned potential PET-MAD, 64 runs (168 atoms): 2,757 to 4,748 s each on 4 vCPUs (AMD EPYC, Intel Xeon).", "r²SCAN relaxation, 128 runs (168 atoms): 110 to 756 s each on 16 vCPUs (AMD EPYC, Intel Xeon).", "HSE06 single point, 4 runs (168 atoms): 396 to 638 s each on 16 vCPUs (AMD EPYC, Intel Xeon)."]}